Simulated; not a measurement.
{"formula": "WOF4", "space_group": "P-1", "property": "relaxed structure and ground state", "method": {"name": "r²SCAN", "program": "dft", "spin_orbit_shift_from": {"band gap": "r²SCAN+SOC", "formation energy": "r²SCAN+SOC"}, "in_general": "The crystal is relaxed with density functional theory in a plane-wave PAW code, using r²SCAN, a meta-GGA functional, with spin. DFT starts from a learned potential's guess (PET-MAD or PET-OMat) where that lies near the starting structure, and from the starting structure too where the guess goes far. A few collinear magnetic orders are tried wherever a moment survives, and the relaxation keeps the starting symmetry unless such an order lowers it. All this is at 0 K, for perfectly ordered crystals, without zero-point energy, spin–orbit coupling, a Hubbard U or long-range dispersion forces.", "caveats": ["The real crystal has rings of four W joined through F, with O and F mixed on outer sites. This is an ordered model of it, in P-1."]}, "values": {"volume_Å3_per_atom": 14.74, "density_g_per_cm3": 5.18, "formation_energy_eV_per_atom": -2.774, "cohesive_energy_eV_per_atom": 5.16, "band_gap_eV": 4.96, "least_direct_gap_eV": 4.96, "formation_energy_with_spin_orbit_eV_per_atom": -2.763, "band_gap_with_spin_orbit_eV": 4.91, "magnetic_order": "none"}, "structure": {"cell": {"a": 5.097, "b": 8.673, "c": 8.701, "alpha": 112.23, "beta": 93.54, "gamma": 93.78}, "sites": [["W", "2i", 0.0217, 0.1936, 0.2779], ["W", "2i", 0.2647, 0.7238, 0.2486], ["O", "2i", 0.1348, 0.1681, 0.0944], ["O", "2i", 0.3692, 0.5376, 0.2224], ["F", "2i", 0.0851, 0.3368, 0.8373], ["F", "2i", 0.1102, 0.6022, 0.6674], ["F", "2i", 0.129, 0.7786, 0.4636], ["F", "2i", 0.1123, 0.9869, 0.2942], ["F", "2i", 0.3177, 0.2933, 0.4246], ["F", "2i", 0.3168, 0.9111, 0.786], ["F", "2i", 0.346, 0.7449, 0.0546], ["F", "2i", 0.4451, 0.1316, 0.6358]], "relaxed_in": "r²SCAN", "starting_structure": "a guess, made by exchanging O and F in an entry of the Crystallography Open Database", "before_relaxation": {"space_group": "P-1", "cell": {"a": 5.15, "b": 8.676, "c": 8.676, "alpha": 112.42, "beta": 93, "gamma": 93}, "sites": [["W", "2i", 0, 0.2059, 0.2941], ["W", "2i", 0.2649, 0.7368, 0.2368], ["O", "2i", 0.1081, 0.1684, 0.1078], ["O", "2i", 0.3448, 0.5554, 0.228], ["F", "2i", 0.0782, 0.3331, 0.8331], ["F", "2i", 0.1081, 0.6078, 0.6684], ["F", "2i", 0.1285, 0.7816, 0.4734], ["F", "2i", 0.1285, 0.9734, 0.2816], ["F", "2i", 0.3103, 0.2844, 0.4224], ["F", "2i", 0.3103, 0.9224, 0.7844], ["F", "2i", 0.3448, 0.728, 0.0554], ["F", "2i", 0.4419, 0.1355, 0.6355]]}}, "notes_on_the_results": {"notes": ["Relaxed WOF₄: space group P-1, 24 atoms in the primitive cell, 14.74 Å³ per atom, 5.18 g/cm³", "Neighbours: W1 and W2 have 1 O at 1.67 Å and 5 F (4 at 1.83 to 1.93 and 1 at 2.35 to 2.36 Å) [WOF₅ octahedron, uneven bonds, angles 78 to 102°]. O1 and O2 have 1 W at 1.67 Å. F1, F2, F5, F6, F7 and F8 have 1 W at 1.83 to 1.85 Å. F3 and F4 have 2 W (1 at 1.93 and 1 at 2.35 to 2.36 Å) (165 to 172° apart).", "The strongest bonds, judged by their lengths, form separate W₄O₄F₁₆ groups, and the shortest contact between those is F–F at 2.71 Å.", "DFT ends in this structure both from the starting structure and from a learned potential's guess.", "Formation energy: −2.774 eV per atom, from bcc W (space group Im-3m), O₂ molecules and F₂ molecules.", "Cohesive energy: 5.16 eV per atom, from free atoms. The elements' own are W 7.97, O 2.84, F 0.88. The calculated values leave out spin–orbit coupling, which lowers the cohesive energy of this crystal by 0.07 eV per atom, to 5.09. That estimate combines the change in its formation energy with those in the elements' own cohesive energies.", "Magnetism: no moments survive from a start with parallel spins.", "Band gap (r²SCAN): 4.96 eV, direct, at the zone-boundary point k = (0.5, −0.5, 0.5). The conduction bands are as low at a point near k = (0.37, −0.47, 0.26), to within 0.01 eV. Here k is in the reciprocal axes of the conventional cell.", "Band gap in r²SCAN, with spin–orbit coupling: 4.91 eV, against 4.96 eV without it. With it the least direct gap is 4.93 eV.", "In r²SCAN the coupling raises the formation energy by 0.011 eV per atom, to −2.763."]}, "run_times": {"this_calculation": ["The learned potential PET-MAD, first guess at the structure, which DFT may not use (24 atoms): 15 s on 4 vCPUs (AMD EPYC).", "r²SCAN single point, 2 runs (24 atoms, 36 k-points, spin-polarised): 27 s each on 16 vCPUs (Intel Xeon).", "r²SCAN single point (24 atoms, 16 k-points): 9 s on 4 vCPUs (AMD EPYC).", "r²SCAN relaxation, 3 runs (24 atoms): from 13 s (36 k-points, 9 steps) to 27 s (128 k-points, 2 steps) on 16 vCPUs (AMD EPYC), summing to 53 s.", "r²SCAN single point with band energies, 2 runs (24 atoms, 36 k-points): 6 s (bands at 39 k-points) and 14 s (bands at 113 k-points) on 16 vCPUs (AMD EPYC).", "r²SCAN+SOC single point with band energies (24 atoms, 16 k-points, bands at 14 k-points): 14 s on 16 vCPUs (AMD EPYC).", "Together these used 39 vCPU-minutes."]}}